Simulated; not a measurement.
{"formula": "Y3Mg3PdCuGa", "space_group": "P-6", "property": "relaxed structure and formation energy", "method": {"name": "r²SCAN", "program": "dft", "known_error": "On alloys and other crystals with few anions or none in our tests, it missed measured formation enthalpies by 0.05 eV per atom and volumes by 1.5% on average. Its competing phases and elements may have used any of our builds. Put on one zero, their energies agreed within 0.13 meV per atom in nine of ten, but about one magnetic run in fifty ended in another state."}, "notes": ["A learned potential took the relaxation's first steps, and DFT finished it. No distortion of lower symmetry was looked for, except any that an order of spins or orbitals brings, so the crystal may be unstable against one.", "The hull is built from a list of measured and predicted phases of these elements, in the same method. Most of those were relaxed by a learned potential and then loosely by DFT, which in a few left the potential's cell as it was.", "In our tests the cohesive energies of 22 transition metals missed by 0.4 eV per atom on average, and a compound carries its elements' errors in proportion.", "The states at the Fermi level are averaged over about 0.1 eV.", "Our list of phases has no other structure of this formula, so none was compared."], "structure": {"cell": {"a": 7.582, "c": 3.96}, "sites": [["Y", "3j", 0.3217, 0.0734, 0], ["Mg", "3k", 0.0902, 0.6623, 0.5], ["Pd", "1b", 0, 0, 0.5], ["Cu", "1c", "1/3", "2/3", 0], ["Ga", "1f", "2/3", "1/3", 0.5]], "relaxed_in": "r²SCAN", "before_relaxation": {"source": "a calculated one from the Open Quantum Materials Database", "space_group": "P-6", "cell": {"a": 7.568, "c": 3.997}, "sites": [["Y", "3j", 0.3233, 0.074, 0], ["Mg", "3k", 0.0906, 0.6655, 0.5], ["Pd", "1b", 0, 0, 0.5], ["Cu", "1c", "1/3", "2/3", 0], ["Ga", "1f", "2/3", "1/3", 0.5]]}}, "values": {"formation_energy_eV_per_atom": -0.487, "energy_above_hull_meV_per_atom": 20, "cohesive_energy_eV_per_atom": 3.63, "band_gap_eV": 0.0, "states_at_fermi_level_per_eV_per_atom": 0.83, "unenhanced_sommerfeld_coefficient_mJ_per_K2_per_mol_of_atoms": 1.95, "density_g_per_cm3": 4.88, "volume_Å3_per_atom": 21.91, "magnetic_order": "none", "dimensions_of_bonding": 3, "is_polar": false, "nearest_neighbours_Å": {"Mg–Cu": 2.69, "Mg–Ga": 2.92, "Mg–Pd": 2.96, "Y–Pd": 2.97}, "neighbours": {"Y": "2 Pd at 2.97 Å, 2 Ga at 3.08 Å, 1 Cu at 3.13 Å and 6 Mg (2 at 3.29, 2 at 3.35 and 2 at 3.38 Å)", "Mg": "2 Cu at 2.69 Å, 1 Ga at 2.92 Å, 1 Pd at 2.96 Å, 2 Mg at 3.17 Å and 6 Y (2 at 3.29, 2 at 3.35 and 2 at 3.38 Å)", "Pd": "3 Mg at 2.96 Å and 6 Y at 2.97 Å", "Cu": "6 Mg at 2.69 Å and 3 Y at 3.13 Å", "Ga": "3 Mg at 2.92 Å and 6 Y at 3.08 Å"}, "shortest_distances_of_other_pairs_Å": {"Y–Y": 3.84, "Pd–Pd": 3.96, "Cu–Cu": 3.96, "Ga–Ga": 3.96}, "lowest_mixture_of_other_formulas": [{"formula": "Y3Mg3CuGa2", "space_group": "P-62m", "share_of_atoms": 0.5, "formation_energy_eV_per_atom": -0.483, "structure_is_from": "OQMD"}, {"formula": "Y3Mg3Pd2Cu", "space_group": "P-62m", "share_of_atoms": 0.5, "formation_energy_eV_per_atom": -0.532, "structure_is_from": "OQMD"}], "energy_above_that_mixture_meV_per_atom": 20}, "notes_on_the_results": {"notes": ["The formation energy is relative to hcp Y (ferromagnetic in r²SCAN, unlike the real metal; the moments lower that metal by about 40 meV per Y atom), hcp Mg, fcc Pd (ferromagnetic in r²SCAN, unlike the real metal; the moments lower that metal by about 10 meV per Pd atom), fcc Cu and α-Ga.", "No lower state came from starting with parallel or opposed spins."]}, "run_times": {"relaxation_and_ground_state": ["The learned potential PET-MAD, first guess at the structure, which DFT may not use (9 atoms): 13 s on 4 vCPUs (AMD EPYC).", "r²SCAN single point, 9 runs (9 atoms): from 11 s (250 k-points, light settings) to 26 s (588 k-points) on 4 vCPUs (AMD EPYC), summing to 2.8 min.", "r²SCAN single point, 5 runs (spin-polarised, light settings): from 14 s (18 atoms, 5×5×5 k-mesh) to 55 s (18 atoms, 162 k-points) on 16 vCPUs (AMD EPYC), summing to 2.7 min.", "r²SCAN relaxation, 2 runs (9 atoms): 10 s (225 k-points, 4 steps) and 22 s (588 k-points, 9 steps) on 16 vCPUs (AMD EPYC).", "r²SCAN single point with band energies (9 atoms, 270 k-points, bands at 152 k-points): 18 s on 16 vCPUs (AMD EPYC).", "Together these used 69 vCPU-minutes."]}}